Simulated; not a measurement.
{"formula": "CrNi6Cu", "space_group": "P4/mmm", "property": "relaxed structure and formation energy", "method": {"name": "r²SCAN", "program": "dft", "known_error": "On magnetic metals in our tests, it missed measured formation enthalpies by 0.08 eV per atom and volumes by 2% on average. Its competing phases and elements may have used any of our builds. Put on one zero, their energies agreed within 0.13 meV per atom in nine of ten, but about one magnetic run in fifty ended in another state."}, "notes": ["A learned potential took the relaxation's first steps, and DFT finished it. No distortion of lower symmetry was looked for, except any that an order of spins or orbitals brings, so the crystal may be unstable against one.", "The hull is built from a list of measured and predicted phases of these elements, in the same method. Most of those were relaxed by a learned potential and then loosely by DFT, which in a few left the potential's cell as it was.", "In our tests the cohesive energies of 22 transition metals missed by 0.4 eV per atom on average, and a compound carries its elements' errors in proportion.", "The states at the Fermi level are averaged over about 0.1 eV.", "A label such as Ni1 counts that element's sites, in the structure's order.", "The formation energy is relative to antiferromagnetic bcc Cr, ferromagnetic fcc Ni and fcc Cu.", "Our list of phases has no other structure of this formula, so none was compared.", "r²SCAN puts the magnetic metals Cr, Fe and Co too low in energy beside many of their compounds, so one that has been made can seem unstable, most of all where that element is among its competing phases. In our tests, the formation energies of CoSb, Co₂P, Zr₂Co, HfCo₂, FeGe, FeSi and Cr₃Si lay about 0.1 to 0.2 eV per atom above measured ones, but those of Pt's alloys with Cr or Fe (CrPt₃, FePt, FePt₃ and Fe₃Pt) lay about as far below.", "r²SCAN can give a metal moments that are too large, or that the real one lacks, and can choose the wrong order."], "structure": {"cell": {"a": 3.513, "c": 7.011}, "sites": [["Cr", "1a", 0, 0, 0], ["Ni", "1c", 0.5, 0.5, 0], ["Ni", "1d", 0.5, 0.5, 0.5], ["Ni", "4i", 0, 0.5, 0.2509], ["Cu", "1b", 0, 0, 0.5]], "relaxed_in": "r²SCAN", "before_relaxation": {"source": "a calculated one from the Alexandria database", "space_group": "P4/mmm", "cell": {"a": 3.542, "c": 7.038}, "sites": [["Cr", "1a", 0, 0, 0], ["Ni", "1c", 0.5, 0.5, 0], ["Ni", "1d", 0.5, 0.5, 0.5], ["Ni", "4i", 0, 0.5, 0.2456], ["Cu", "1b", 0, 0, 0.5]]}}, "values": {"formation_energy_eV_per_atom": 0.031, "energy_above_hull_meV_per_atom": 31, "cohesive_energy_eV_per_atom": 4.38, "band_gap_eV": 0.0, "states_at_fermi_level_per_eV_per_atom": 0.9, "unenhanced_sommerfeld_coefficient_mJ_per_K2_per_mol_of_atoms": 2.12, "density_g_per_cm3": 8.98, "volume_Å3_per_atom": 10.82, "magnetic_order": "ferrimagnetic", "kind_of_order_is_decided_in_this_method": true, "net_moment_μB_per_formula_unit": 0.03, "dimensions_of_bonding": 3, "is_polar": false, "nearest_neighbours_Å": {"Cr–Ni": 2.48, "Ni–Cu": 2.48, "Ni–Ni": 2.48}, "neighbours": {"Cr": "12 Ni (4 at 2.48 and 8 at 2.49 Å) [cuboctahedron]", "Ni1": "4 Cr at 2.48 Å and 8 Ni at 2.49 Å [cuboctahedron]", "Ni2": "8 Ni at 2.48 Å and 4 Cu at 2.48 Å [cuboctahedron]", "Ni3": "8 Ni (6 at 2.48 and 2 at 2.49 Å), 2 Cu at 2.48 Å and 2 Cr at 2.49 Å [cuboctahedron]", "Cu": "12 Ni at 2.48 Å [cuboctahedron]"}, "shortest_distances_of_other_pairs_Å": {"Cr–Cu": 3.51, "Cr–Cr": 3.51, "Cu–Cu": 3.51}, "lowest_mixture_of_other_formulas": [{"formula": "Ni", "share_of_atoms": 0.75}, {"formula": "Cr", "share_of_atoms": 0.125}, {"formula": "Cu", "share_of_atoms": 0.125}], "energy_above_that_mixture_meV_per_atom": 31}, "notes_on_the_results": {"notes": ["The relaxed crystal is itself among the listed phases, one from Alexandria."]}, "run_times": {"relaxation_and_ground_state": ["The learned potential PET-OMat, first guess at the structure, which DFT may not use (8 atoms): 14 s on 4 vCPUs (Intel Xeon).", "r²SCAN single point, 3 runs (8 atoms, spin-polarised): from 6 s (100 k-points) to 17 s (980 k-points) on 4 vCPUs, summing to 34 s.", "r²SCAN single point, 3 runs (spin-polarised, light settings): from 17 s (16 atoms, 192 k-points) to 62 s (32 atoms, 128 k-points) on 16 vCPUs (AMD EPYC), summing to 99 s.", "r²SCAN relaxation (8 atoms, 432 k-points, spin-polarised, 6 steps): 19 s on 4 vCPUs (AMD EPYC 9R45).", "r²SCAN single point, 10 runs: from 7 s (8 atoms, 384 k-points, light settings) to 62 s (16 atoms, 196 k-points, spin-polarised, light settings) on 4 vCPUs (AMD EPYC), summing to 3.6 min.", "r²SCAN single point (16 atoms, 512 k-points, spin-polarised): 26 s on 16 vCPUs (AMD EPYC).", "r²SCAN relaxation, 2 runs (spin-polarised): 13 s (8 atoms, 432 k-points, 6 steps) and 24 s (16 atoms, 243 k-points, 5 steps) on 16 vCPUs (AMD EPYC).", "r²SCAN single point with band energies (8 atoms, 1,024 k-points, bands at 242 k-points, spin-polarised): 22 s on 16 vCPUs (AMD EPYC).", "Together these used 68 vCPU-minutes."]}}